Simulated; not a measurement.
{"material": "In(101) on B-ended AlB₂(10−14) (aluminium diboride structure)", "family": "metal films on borides", "design": {"metal": "In(101)", "substrate": "AlB2(10-14):B"}, "interface": "In(101) on B-ended AlB₂(10−14) (aluminium diboride structure)", "metal_structure": "body-centred tetragonal", "model": "A clean film on a clean face, at 0 K. It is strained to a common cell with at least six of its atoms to a layer, and never to a smaller one or a multiple of that, even where the two lattices match, so it usually meets the face at many different sites. The work of adhesion is the work to part them, or twice the metal's surface energy if that is less. The contact angle follows from it by the Young–Dupré equation.", "method": "r²SCAN+rVV10 with PAW at 450 eV, in the DFT code. The learned potential PET-MAD searched for the face's reconstruction and the film's placing, and DFT relaxed the lowest that it found, with the ceramic's lower half held and the film's outer layers rigid. There is no dipole correction. Each material's crystal and surface energy, and an insulator's band edges, were calculated once beforehand, and aren't among this design's timed runs.", "check_against_measurements": {"summary": "The work of adhesion was compared with published wetting, mostly read at second hand (Samsonov 1973, Passerone 2006 and 2007, and others). Nearly all is of liquid drops, whose works were divided by 0.78, the median ratio of the liquids' measured tensions to the calculated surface energies. On 18 pairs, changes were 1.21 J/m² off, against 1.36 for predicting none. All 18 were calculated to wet fully, though 13 were measured at over 90°, perhaps on oxidised faces. Each value is then twice the metal's surface energy, whatever the substrate. With one disputed pair, Cu on TiB₂, the method is no better than predicting no change. The height is unchecked. Those pairs are all on TiB₂, ZrB₂ and HfB₂, so the other borides are unchecked, as are films of Sb, Bi and compounds.", "properties": {"work of adhesion": {"bar": "missed, with an error in a change of 1.21 J/m² where at most 0.45 was allowed, and 55% of signs right where 80% were needed", "least_change_taken_as_resolved": "1.3 J/m²"}}}, "warnings": ["This face's ending names its highest atoms, or an ionic crystal's highest cation, which needn't make up its whole outer plane."], "work_of_adhesion_J_per_m2": 1.03, "work_to_part_J_per_m2": 1.54, "work_to_part_before_sides_relax_J_per_m2": 1.75, "work_to_part_by_PET_MAD_J_per_m2": 1.2, "given_back_as_sides_relax_J_per_m2": {"film": 0.14, "ceramic": 0.08}, "contact_angle_degrees": 0, "metal_surface_energy_J_per_m2": 0.52, "ceramic_surface_energy_mean_of_both_faces_J_per_m2": 1.82, "first_layer_above_highest_ceramic_atom_angstrom": 1.91, "first_layer_to_nearest_ceramic_atom": {"In–B": {"least_angstrom": 2.4, "mean_angstrom": 2.91, "film_atoms": 7, "film_atoms_near_the_least": 5, "near_means_within_angstrom": 0.35}, "In–Al": {"least_angstrom": 2.77, "mean_angstrom": 3.34, "film_atoms": 7, "film_atoms_near_the_least": 3, "near_means_within_angstrom": 0.35}}, "in_the_top_angstrom_of_a_cell_of_the_bare_face": "4 B and 2 Al", "area_angstrom2": 65.1, "film_principal_strains": [0.0174, -0.038], "angle_as_laid_between_film_shortest_in_plane_bond_and_face_shortest_repeat_degrees": 90.0, "k_mesh": [5, 3, 1], "crystals": ["AlB₂ is indexed in P6/mmm, with a = 2.994 Å, c = 3.259 Å, as DFT relaxed it. It started from the Materials Project's entry mp-944, which PET-MAD relaxed first."], "structure_relaxed_by_PET_MAD": {"cell_angstrom": [[2.888, 5.244, 0.0], [-8.077, 7.866, 0.0], [0.0, 0.0, 29.441]], "elements": ["B", "B", "B", "B", "Al", "Al", "B", "B", "B", "B", "Al", "Al", "B", "B", "B", "B", "Al", "Al", "B", "B", "B", "B", "Al", "Al", "B", "B", "B", "B", "Al", "Al", "B", "B", "B", "B", "Al", "Al", "B", "B", "B", "B", "Al", "Al", "B", "B", "B", "B", "Al", "Al", "B", "B", "B", "B", "Al", "Al", "B", "B", "B", "B", "Al", "Al", "B", "B", "B", "B", "Al", "Al", "In", "In", "In", "In", "In", "In", "In", "In", "In", "In", "In", "In", "In", "In", "In", "In", "In", "In", "In", "In", "In", "In", "In", "In", "In", "In", "In", "In"], "positions_angstrom": [[-0.4, 3.637, 13.65], [1.056, 6.247, 13.65], [-0.413, 1.933, 13.446], [1.033, 4.552, 13.446], [-3.88, 5.547, 13.204], [-2.373, 8.134, 13.18], [-5.584, 11.616, 12.939], [-7.032, 8.991, 12.941], [-7.045, 7.294, 12.687], [-5.596, 9.911, 12.67], [-2.249, 2.939, 12.567], [-0.797, 5.572, 12.562], [-5.603, 6.499, 12.198], [-4.15, 9.116, 12.178], [-2.712, 10.032, 11.925], [-4.155, 7.411, 11.927], [0.639, 3.062, 11.738], [2.072, 5.692, 11.709], [-1.238, 9.228, 11.469], [-2.687, 6.6, 11.466], [-2.704, 4.905, 11.167], [-1.263, 7.529, 11.162], [-4.555, 11.049, 10.959], [-6.0, 8.426, 10.959], [-1.271, 4.118, 10.65], [0.172, 6.741, 10.637], [-1.274, 2.413, 10.412], [0.169, 5.033, 10.411], [-4.599, 5.947, 10.128], [-3.15, 8.566, 10.121], [0.172, 1.616, 9.899], [1.616, 4.236, 9.901], [-7.907, 7.774, 9.626], [-6.46, 10.395, 9.634], [-3.156, 3.447, 9.365], [-1.712, 6.069, 9.365], [-6.472, 6.982, 9.106], [-5.028, 9.605, 9.106], [-3.585, 10.518, 8.849], [-5.03, 7.896, 8.849], [-0.267, 3.565, 8.588], [1.177, 6.187, 8.588], [-2.137, 9.72, 8.339], [-3.581, 7.098, 8.339], [-3.607, 5.403, 8.02], [-2.162, 8.025, 8.02], [-5.487, 11.568, 7.814], [-6.932, 8.946, 7.814], [-2.135, 4.594, 7.564], [-0.69, 7.216, 7.564], [-2.136, 2.885, 7.35], [-0.691, 5.507, 7.35], [-5.388, 6.39, 6.724], [-3.943, 9.012, 6.724], [-0.691, 2.09, 6.796], [0.753, 4.712, 6.796], [0.737, 3.013, 6.53], [2.181, 5.635, 6.53], [-3.975, 3.899, 6.093], [-2.53, 6.521, 6.093], [-7.284, 7.432, 6.08], [-5.839, 10.054, 6.08], [-4.451, 10.998, 5.984], [-5.896, 8.376, 5.984], [-1.082, 4.013, 5.5], [0.362, 6.635, 5.5], [-2.714, 8.265, 15.916], [-2.242, 4.658, 15.252], [-0.041, 6.89, 15.688], [-5.138, 9.718, 15.019], [-5.216, 6.213, 15.738], [0.395, 3.146, 15.915], [-5.035, 13.035, 15.132], [-1.906, 5.817, 18.338], [-1.958, 2.516, 18.494], [0.885, 4.476, 18.577], [-4.603, 7.404, 18.54], [-1.78, 9.287, 18.591], [-7.311, 8.865, 18.434], [-4.531, 10.761, 18.546], [-1.026, 7.484, 21.242], [-1.11, 4.112, 21.242], [1.694, 5.986, 21.242], [-3.747, 8.982, 21.242], [-3.831, 5.611, 21.242], [-6.467, 10.48, 21.242], [-6.551, 7.109, 21.242], [-2.961, 7.189, 23.942], [-3.045, 3.818, 23.942], [-0.241, 5.691, 23.942], [-5.682, 8.688, 23.942], [-2.877, 10.56, 23.942], [-0.325, 2.32, 23.942], [-5.598, 12.059, 23.942]]}, "structure_relaxed_by_DFT": {"cell_angstrom": [[2.888, 5.244, 0.0], [-8.077, 7.866, 0.0], [0.0, 0.0, 29.441]], "elements": ["B", "B", "B", "B", "Al", "Al", "B", "B", "B", "B", "Al", "Al", "B", "B", "B", "B", "Al", "Al", "B", "B", "B", "B", "Al", "Al", "B", "B", "B", "B", "Al", "Al", "B", "B", "B", "B", "Al", "Al", "B", "B", "B", "B", "Al", "Al", "B", "B", "B", "B", "Al", "Al", "B", "B", "B", "B", "Al", "Al", "B", "B", "B", "B", "Al", "Al", "B", "B", "B", "B", "Al", "Al", "In", "In", "In", "In", "In", "In", "In", "In", "In", "In", "In", "In", "In", "In", "In", "In", "In", "In", "In", "In", "In", "In", "In", "In", "In", "In", "In", "In"], "positions_angstrom": [[-0.452, 3.674, 13.616], [0.999, 6.29, 13.618], [-0.47, 1.973, 13.417], [0.974, 4.596, 13.411], [-3.909, 5.568, 13.194], [-2.386, 8.154, 13.181], [-5.629, 11.656, 12.896], [-7.077, 9.023, 12.902], [-7.081, 7.324, 12.67], [-5.628, 9.942, 12.656], [-2.325, 2.982, 12.572], [-0.875, 5.62, 12.583], [-5.626, 6.52, 12.187], [-4.164, 9.132, 12.186], [-2.733, 10.05, 11.917], [-4.176, 7.431, 11.921], [0.628, 3.076, 11.724], [2.064, 5.705, 11.694], [-1.266, 9.247, 11.422], [-2.714, 6.619, 11.427], [-2.722, 4.918, 11.153], [-1.281, 7.542, 11.152], [-4.556, 11.055, 10.965], [-5.999, 8.434, 10.966], [-1.274, 4.121, 10.653], [0.169, 6.743, 10.652], [-1.281, 2.419, 10.404], [0.162, 5.039, 10.403], [-4.628, 5.967, 10.102], [-3.179, 8.586, 10.096], [0.167, 1.619, 9.894], [1.61, 4.24, 9.892], [-7.91, 7.775, 9.627], [-6.465, 10.396, 9.628], [-3.156, 3.447, 9.365], [-1.712, 6.069, 9.365], [-6.472, 6.982, 9.106], [-5.028, 9.605, 9.106], [-3.585, 10.518, 8.849], [-5.03, 7.896, 8.849], [-0.267, 3.565, 8.588], [1.177, 6.187, 8.588], [-2.137, 9.72, 8.339], [-3.581, 7.098, 8.339], [-3.607, 5.403, 8.02], [-2.162, 8.025, 8.02], [-5.487, 11.568, 7.814], [-6.932, 8.946, 7.814], [-2.135, 4.594, 7.564], [-0.69, 7.216, 7.564], [-2.136, 2.885, 7.35], [-0.691, 5.507, 7.35], [-5.388, 6.39, 6.724], [-3.943, 9.012, 6.724], [-0.691, 2.09, 6.796], [0.753, 4.712, 6.796], [0.737, 3.013, 6.53], [2.181, 5.635, 6.53], [-3.975, 3.899, 6.093], [-2.53, 6.521, 6.093], [-7.284, 7.432, 6.08], [-5.839, 10.054, 6.08], [-4.451, 10.998, 5.984], [-5.896, 8.376, 5.984], [-1.082, 4.013, 5.5], [0.362, 6.635, 5.5], [-2.872, 8.112, 15.953], [-2.277, 4.703, 15.265], [-0.106, 6.993, 15.645], [-5.101, 9.739, 14.985], [-5.36, 6.128, 15.806], [0.484, 3.26, 15.858], [-5.046, 13.096, 15.154], [-1.982, 5.725, 18.308], [-2.013, 2.442, 18.494], [0.821, 4.421, 18.585], [-4.686, 7.34, 18.565], [-1.808, 9.25, 18.543], [-7.402, 8.734, 18.244], [-4.659, 10.633, 18.509], [-1.028, 7.532, 21.193], [-1.112, 4.16, 21.193], [1.692, 6.033, 21.193], [-3.749, 9.03, 21.193], [-3.833, 5.659, 21.193], [-6.469, 10.528, 21.193], [-6.553, 7.157, 21.193], [-2.963, 7.237, 23.892], [-3.048, 3.866, 23.892], [-0.243, 5.739, 23.892], [-5.684, 8.735, 23.892], [-2.879, 10.608, 23.892], [-0.327, 2.367, 23.892], [-5.6, 12.106, 23.892]]}, "work_of_adhesion_is_capped": "The calculated work to part is larger than the metal's own work of cohesion, so the work of adhesion is the latter. The work to part is the interface's, and a margin of under about 0.1 J/m² doesn't settle which would break first.", "run_times": ["search of a film's placings with PET-MAD (94 atoms): 67 s on 16 vCPUs (AMD EPYC).", "r²SCAN+rVV10 relaxation of a slab, 5 runs (28 to 94 atoms): 38 to 310 s each on 16 vCPUs (AMD EPYC)."]}